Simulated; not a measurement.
{"material": "amorphous Al₂Mg₂O₅ on InSb", "family": "amorphous insulators on silicon, germanium and other cubic channels", "design": {"channel": "InSb", "host": "Mg", "guest": "Al", "share": 0.5, "nitrogen": 0}, "what": "band alignment of amorphous Al₂Mg₂O₅ and InSb(001), as the mean of 10 stacks", "method": "A stack is periodic, with two abrupt interfaces on InSb(001), and has no native oxide, interlayer, hydrogen or fixed charge. Both of the channel's faces end in In. The insulator has just enough extra anions to take the electrons of the faces' cut bonds. The insulator was melted and quenched between the faces by the learned potential PET-MAD, with every mass set to 25 u, under restraints that keep the channel whole, its back bonds free of anions, the anions apart and the film unpolarised. Then r²SCAN relaxed it for up to about eight steps at one k-point, with the channel's inner planes held, and lined up the two sides by the potentials at their atoms. The insulator's edges are medians over 6 cells of the glass alone, which PET-MAD quenched and r²SCAN relaxed. They are from PBE0 with 1/ε∞ of exact exchange, in one snapshot of PET-MAD's zero-point and 300 K vibrations. The channel's edges are HSE06's at r²SCAN's lattice, with the valence edge raised as spin–orbit coupling raises r²SCAN's. The code is our DFT code, but for the channel's lattice and spin–orbit shift and the glass's ε∞, which are VASP's. The optical permittivity is from r²SCAN in VASP.", "check_against_measurements": {"summary": "This method failed its check, against internal photoemission from one group on 12 channels and photoemission from seven groups on silicon. Between channels, a change in the insulator's conduction edge over the channel's valence edge was 0.68 eV off (root mean square), where 0.5 was allowed and predicting no change gives 0.70. A change of insulator was 0.69 eV off for electrons, against 0.64, and 0.87 for holes, against 0.92. Without silica, both were about twice as far off as predicting no change. Against internal photoemission, the conduction edges of insulators other than silica lay 0.5 eV too low on silicon, on average, and 0.5 eV too high on germanium. Barriers for holes were 0.7 eV too high on average, and Al₂O₃'s and HfO₂'s on silicon 0.9 to 2.3 eV too high. Nine of the alloy channels weren't compared, SiGe among them. The channel's gap, which the barrier for electrons subtracts, is unchecked, as are the density, the permittivity and the bonds.", "properties": {}}, "caveats": ["The potential feels no long-range field, and it sets where the ions near the interface end up, and so the interface's dipole. Melting eight pairs again in r²SCAN moved their mean barriers by up to 0.7 eV, and the standard errors leave that out.", "A stack has a gap if r²SCAN gives it over 0.3 eV at its one k-point. The others are averaged in, and the mean is unsound if they are the majority.", "By our own rule, a cell is partly crystallised if its cations' strongest Bragg peak is over half a perfect crystal's. Glassy ones have 0.15 to 0.4 of it, and some lie between.", "The hybrid's gaps of these glasses can miss those of real films by about 2 eV either way. Silica's is 9.9 eV against a measured 8.9 (Afanas'ev and Stesmans, 2000)."], "caution": "Some of these results are doubtful; see the notes after them.", "against_photoemission": "This very pair wasn't compared. In the check's Al₂O₃ on InSb, the insulator's conduction edge over the channel's valence edge is 0.12 eV above one group's measured value, and the barrier for holes is 0.94 eV above what follows from that group's gap of the insulator. This design may miss by another amount.", "percent_of_stacks_with_a_gap": 90.0, "channel_gap_ev": 0.017, "values": {"electron_barrier_ev": 3.139, "hole_barrier_ev": 3.437, "insulator_gap_ev": 6.593, "density_g_cm3": 2.834, "optical_permittivity": 2.681}, "standard_errors_of_sampling": {"electron_barrier_ev": 0.109, "hole_barrier_ev": 0.118, "insulator_gap_ev": 0.078, "density_g_cm3": 0.048, "optical_permittivity": 0.031}, "standard_deviation_between_stacks_ev": 0.32, "with_the_glass_edges_from": {"r2scan": {"electron_barrier_ev": 2.396, "hole_barrier_ev": 1.552}, "hse06": {"electron_barrier_ev": 2.597, "hole_barrier_ev": 2.403}, "dielectric_dependent_pbe0_at_rest": {"electron_barrier_ev": 3.291, "hole_barrier_ev": 3.669}}, "partly_crystallised_but_counted_with_the_rest": {"stacks": "0 of 10", "cells_of_the_glass": "0 of 6"}, "definitions": "The barrier for holes is the channel's valence edge less the insulator's, and that for electrons is the insulator's conduction edge less the channel's. By our own rule, the glass's valence edge passes over one filled level for every 20 anions, which in oxides usually puts it 0.2 to 0.7 eV under the highest, and with nitrogen can put it further. Its conduction edge passes over up to as many empty levels that are spread over fewer than ten atoms.", "notes_on_the_results": {"caveats": ["The channel has next to no gap in this calculation, and any that the real one has would lower the barrier for electrons."]}, "run_times": ["r²SCAN and HSE06 on the channel's crystal in our DFT code (8 atoms): 59 s on 16 vCPUs (AMD EPYC).", "melt, quench and vibrations of the glass with PET-MAD, 6 runs (126 atoms): 1,269 to 2,663 s each on 4 vCPUs (AMD EPYC, Intel Xeon).", "r²SCAN relaxation of the glass in our DFT code, 6 runs (126 atoms): 90 to 244 s each on 16 vCPUs (AMD EPYC, Intel Xeon).", "levels of the glass in our DFT code, once with HSE06 and twice with dielectric-dependent PBE0, 6 runs (126 atoms): 185 to 324 s each on 16 vCPUs (AMD EPYC).", "melt and quench of the insulator on the channel with PET-MAD, 10 runs (325 atoms): 1,461 to 1,950 s each on 16 vCPUs (AMD EPYC, Intel Xeon).", "r²SCAN relaxation of the stack in our DFT code, 10 runs (325 atoms): 533 to 890 s each on 16 vCPUs (AMD EPYC, Intel Xeon)."]}